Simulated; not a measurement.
{"formula": "SrMg2Cu2", "space_group": "I4/mmm", "property": "plasma frequency and Fermi velocity", "method": {"name": "r²SCAN", "program": "The DFT code and BoltzTraP2 26.3.1", "known_error": "In our tests on 28 metals, its plasma frequencies missed the measured ones by 13% in the median and were mostly too high, most of all in the magnets Fe and FeSn, at 1.7 and 2.6 times the measured."}, "notes": ["BoltzTraP2 interpolated the bands from 1183 irreducible k-points. The sums over the Fermi surface are at 300 K, without spin–orbit coupling. The plasma frequency is Drude's, unscreened. All electrons are taken to have one mean free path λ, which isn't calculated. Correlations that make electrons heavier are left out."], "values": {"plasma_frequency_eV": 5.83, "rms_fermi_velocity_1e5_m_per_s": 7.32, "resistivity_times_mean_free_path_1e-16_ohm_m2": 11.9, "lowest_plasma_frequency_eV": 5.8, "highest_plasma_frequency_eV": 5.87, "resistivity_times_mean_free_path_along_best_axis_1e-16_ohm_m2": 11.7, "resistivity_times_mean_free_path_along_worst_axis_1e-16_ohm_m2": 12.3}, "structure": {"cell": {"a": 4.359, "c": 11.608}, "sites": [["Sr", "2a", 0, 0, 0], ["Mg", "4d", 0, 0.5, 0.25], ["Cu", "4e", 0, 0, 0.395]], "relaxed_in": "r²SCAN", "starting_structure": "a calculated one from the Alexandria database"}, "ground_state": {"method": "r²SCAN", "program": "dft", "energy_above_hull_meV_per_atom": 66, "magnetic_order": "none"}, "notes_on_the_results": {"notes": ["The plasma frequency is 5.80 eV in the ab plane and 5.87 along c, with a root mean square of 5.83. On their own k-mesh, these sums have 0.53 states per eV and atom at the Fermi level.", "The resistivity times λ is 11.7 × 10⁻¹⁶ Ω m² in the ab plane and 12.3 along c, with a harmonic mean of 11.9.", "The remaining notes are on the crystal's structure and ground state.", "Another structure of this formula, one from Alexandria in space group C2/m, lies 18 meV per atom below the crystal."]}, "run_times": {"this_property": ["r²SCAN single point with band energies, 5 runs (5 atoms, 400 k-points): from 18 s (bands at 180 k-points) to 44 s (bands at 320 k-points) on 4 vCPUs (Intel Xeon), summing to 2.5 min.", "r²SCAN single point with band energies, 2 runs (5 atoms, 400 k-points): 5 s (bands at 444 k-points) and 8 s (bands at 1,183 k-points) on 16 vCPUs (AMD EPYC).", "BoltzTraP2, band interpolation and Boltzmann transport, 4 runs (5 atoms, 5 bands): from 9 s (180 irreducible k-points) to 16 s (1,183 irreducible k-points) on 4 vCPUs (AMD EPYC), summing to 45 s.", "Together these used 16 vCPU-minutes."]}}